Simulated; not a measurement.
{"material": "amorphous SiO₂/largely crystalline HfO₂ with an oxide layer of 75% Sc and 25% Ga", "family": "dipole layers between amorphous silica and largely crystalline hafnia", "design": {"dopant": "Ga", "codopant": "Sc", "share": 75}, "added_cations_1e14_per_cm2": {"Ga": 1.81, "Sc": 5.44}, "method": "Learned potentials made this structure. NEP89 quenched the two films, and PET-MAD relaxed them, and then, with every mass set to 25 u, melted the middle of the stack at 5000 K, held it at 3200 K for 4.5 ps, cooled it to 1400 K in 9 ps and then to 100 K, and relaxed it. r²SCAN at 500 eV (PAW, Γ point, dipole correction) then relaxed it for up to 12 steps, towards 0.12 eV/Å. Atoms tagged 0 stayed where the potentials put them, and those tagged 2 moved as one body. The undoped stacks' and crystalline oxides' values were calculated beforehand in the DFT code, with the same PAW files. A threshold shift is the vacuum step of a blank, which is the same stack with a layer of HfO₂, less this stack's.", "check_against_measurements": "This method missed its check: for six elements, differences between mean shifts were 0.32 V off, where 0.25 was allowed and predicting no change gives 0.44. That supports a large change's direction, and not its size. The other quantities are unchecked. No measured shift was compared for Ga. Measured with Sc alone, in other stacks: −0.05 V for a whole film of its oxide, with fixed charge taken out (Adachi et al., ECS Transactions 11(4), 157, 2007).", "limits": "There is no silicon channel, gate metal or fixed charge, and the layer was put at the interface by hand. The potentials have no explicit long-range electrostatics. PET-MAD's energies favour large dipoles more than r²SCAN's do, so it probably exaggerates differences between layers. The slab's free faces can set its gap. The melt's height is fixed by an assumed volume for each oxide, which the added thickness mostly repeats.", "note": "This is one small glass. Its step scatters from glass to glass by 0.6 to 1.2 V, depending on the layer, so only the mean of many is a prediction. A state's shares are as the DFT code divides it among the atoms, and another division would give other shares.", "zero_of_the_shifts": "The blank only adds HfO₂ to HfO₂, which should shift nothing, yet its vacuum step lies 0.26 ± 0.05 V from that of the stack with no layer, for an unknown cause. So the zero of these shifts is unsure by about that much, and those from the blank were mostly more negative than the measured ones. This layer's mean shift is negative from the blank and positive from the stack with no layer, so the calculation doesn't show which way it moves a threshold.", "threshold_shift_of_all_cells_V": {"mean": -0.206, "standard_error": 0.065, "cells": 125, "mean_from_the_stack_with_no_layer": 0.062}, "left_out_of_the_mean_because": "the gap was under 0.2 eV", "r2SCAN": {"vacuum_step_hafnia_less_silica_eV": -3.891, "slab_gap_eV": 0.052, "highest_filled_state_shares": {"O": 0.94, "Si": 0.06, "Hf": 0.0, "Sc": 0.0, "Ga": 0.0}, "lowest_empty_state_shares": {"O": 0.4, "Si": 0.0, "Hf": 0.59, "Sc": 0.01, "Ga": 0.0}, "threshold_shift_V": 2.875, "largest_force_left_eV_per_angstrom": 0.063, "dopants": {"Ga": {"effective_coordination_number": 3.59, "oxygen_bond_angstrom": 1.839, "share_of_its_oxygens_on_Si": 0.75, "share_of_its_oxygens_on_Hf": 0.12}, "Sc": {"effective_coordination_number": 4.51, "oxygen_bond_angstrom": 2.078, "share_of_its_oxygens_on_Si": 0.44, "share_of_its_oxygens_on_Hf": 0.6}}, "Si_O_Si_bridges": 41, "oxygens_on_one_Si": 14, "O_O_bonds": 0}, "structure_from_the_learned_potentials": {"cell_angstrom": [10.5, 10.5, 29.0], "elements": "O Si O O O Si Si Si Si O O Si O O O O Si O O O O O O Si O Si O O O O O Si O O O O Si O O Si O O Si O Si Si O O O Si Si Si Si O Si Si O Si O O O Si Si O O O O O O O O O O Hf O O O Hf Hf Hf O O O Hf O O O O Hf Hf Hf Hf O Hf Hf O O O O O Hf Hf O O O Hf Hf Hf O O O O O O O Hf O O O O O O O Hf O O Hf Hf Hf O O Hf O O O O Hf O O O O O O Hf Sc O O Ga O O Sc Sc Ga O Sc O O O Sc O Sc O O O", "tags": "10011101111111000001100011010111011110101011100001010001110100000111000122221112212121111111212211222121222122221112111221121212211122112211221211111111111111111111", "positions_angstrom": [[0.574, 0.872, 14.478], [4.524, 10.298, 5.976], [1.972, 4.996, 6.522], [3.424, 10.214, 10.23], [2.322, 6.045, 10.547], [3.259, 3.88, 12.561], [3.104, 3.962, 7.092], [0.319, 4.955, 12.42], [8.421, 0.902, 11.339], [0.513, 7.841, 10.977], [0.421, 4.583, 17.884], [1.125, 7.854, 12.484], [3.852, 2.533, 13.237], [7.377, 4.79, 11.03], [4.598, 0.019, 7.614], [3.506, 0.895, 5.312], [0.924, 6.164, 6.987], [7.426, 4.479, 6.369], [9.435, 8.549, 8.686], [9.408, 4.189, 12.992], [8.407, 2.506, 11.308], [1.912, 10.171, 6.917], [0.801, 6.593, 8.556], [9.848, 1.529, 6.32], [0.772, 6.389, 13.124], [0.601, 4.972, 16.245], [3.828, 8.836, 5.752], [8.828, 8.696, 16.255], [4.62, 3.964, 6.425], [3.755, 6.882, 17.667], [4.776, 6.254, 10.086], [0.821, 6.477, 10.128], [3.237, 8.404, 8.27], [8.64, 3.508, 16.27], [7.101, 5.798, 14.491], [1.595, 3.966, 12.647], [3.169, 9.89, 11.816], [7.57, 10.186, 7.569], [6.742, 3.372, 13.227], [2.565, 8.672, 6.796], [1.92, 0.364, 12.219], [9.697, 3.078, 6.727], [7.941, 3.786, 12.163], [6.358, 7.76, 11.574], [5.928, 7.398, 10.061], [2.15, 1.126, 6.195], [9.974, 0.565, 7.633], [9.91, 5.659, 6.603], [6.497, 2.114, 6.956], [3.583, 5.189, 10.006], [7.138, 0.727, 6.385], [0.554, 0.127, 13.045], [8.919, 4.444, 7.075], [8.658, 4.427, 8.693], [4.135, 9.626, 8.898], [7.304, 5.008, 9.397], [5.465, 8.817, 9.417], [3.578, 5.541, 16.694], [6.092, 4.233, 8.571], [2.673, 8.393, 12.285], [2.488, 2.455, 7.091], [8.942, 10.105, 8.451], [6.124, 3.7, 7.028], [1.508, 7.546, 6.313], [8.492, 1.073, 5.541], [7.111, 6.618, 9.249], [8.604, 0.311, 9.893], [10.433, 5.298, 10.874], [3.309, 4.565, 8.557], [6.03, 0.002, 5.44], [0.724, 1.404, 5.463], [3.718, 3.908, 10.996], [3.613, 2.792, 21.87], [5.363, 3.908, 22.151], [0.117, 5.318, 21.669], [5.357, 5.279, 23.62], [2.003, 6.818, 19.663], [7.092, 0.368, 19.612], [7.148, 5.636, 19.545], [7.116, 1.325, 23.26], [7.114, 0.069, 21.678], [0.051, 1.978, 18.065], [1.862, 0.029, 23.632], [5.338, 2.916, 18.367], [7.111, 8.042, 21.861], [6.946, 4.341, 18.008], [1.804, 9.498, 19.929], [0.166, 7.228, 18.071], [1.806, 8.436, 18.158], [3.588, 0.403, 19.626], [0.204, 5.738, 19.563], [8.72, 2.927, 18.221], [3.602, 5.319, 21.669], [7.156, 9.994, 15.77], [8.867, 3.907, 22.154], [8.86, 5.282, 23.621], [1.898, 1.519, 19.769], [5.269, 4.15, 19.988], [8.869, 0.03, 23.63], [5.364, 0.03, 23.634], [5.361, 9.16, 22.161], [3.607, 5.627, 19.638], [3.61, 0.068, 21.677], [3.712, 9.484, 18.194], [0.116, 2.792, 21.871], [3.607, 6.57, 23.254], [1.864, 3.91, 22.157], [0.074, 0.497, 19.582], [0.115, 0.07, 21.673], [0.11, 8.044, 21.864], [5.367, 2.472, 23.68], [1.856, 7.723, 23.684], [8.901, 4.213, 19.849], [5.321, 8.961, 16.33], [5.369, 6.709, 19.69], [3.615, 1.323, 23.26], [6.992, 1.786, 18.011], [7.207, 6.973, 17.833], [9.702, 0.54, 12.285], [1.866, 2.472, 23.688], [5.362, 7.72, 23.682], [8.872, 6.729, 19.748], [5.506, 0.851, 15.264], [7.109, 6.573, 23.25], [3.999, 5.162, 13.239], [7.106, 5.318, 21.665], [5.472, 8.242, 18.244], [8.862, 9.16, 22.157], [0.116, 1.321, 23.261], [2.079, 5.71, 16.117], [9.87, 5.869, 15.794], [8.892, 8.266, 18.277], [7.118, 2.793, 21.867], [8.857, 7.722, 23.681], [5.439, 9.431, 20.002], [1.886, 4.243, 20.0], [1.86, 9.16, 22.158], [3.609, 8.043, 21.87], [1.996, 9.381, 16.301], [5.31, 1.514, 19.846], [1.86, 5.28, 23.631], [8.865, 2.473, 23.687], [8.863, 9.466, 19.985], [0.11, 6.574, 23.254], [3.884, 10.332, 16.279], [0.432, 9.015, 13.448], [3.704, 1.668, 17.794], [5.56, 5.05, 14.086], [4.829, 5.081, 15.849], [0.8, 3.507, 15.593], [10.41, 9.877, 15.841], [7.95, 5.504, 16.139], [6.286, 9.281, 12.465], [3.556, 4.36, 17.927], [9.737, 2.484, 14.947], [4.566, 10.194, 12.628], [8.801, 0.766, 15.686], [8.787, 1.491, 19.796], [1.816, 2.948, 18.351], [0.056, 9.737, 17.981], [5.497, 1.553, 13.38], [7.08, 9.206, 14.064], [7.129, 9.577, 18.041], [6.992, 0.495, 12.033]]}, "structure_after_r2SCAN": {"cell_angstrom": [10.5, 10.5, 29.0], "elements": "O Si O O O Si Si Si Si O O Si O O O O Si O O O O O O Si O Si O O O O O Si O O O O Si O O Si O O Si O Si Si O O O Si Si Si Si O Si Si O Si O O O Si Si O O O O O O O O O O Hf O O O Hf Hf Hf O O O Hf O O O O Hf Hf Hf Hf O Hf Hf O O O O O Hf Hf O O O Hf Hf Hf O O O O O O O Hf O O O O O O O Hf O O Hf Hf Hf O O Hf O O O O Hf O O O O O O Hf Sc O O Ga O O Sc Sc Ga O Sc O O O Sc O Sc O O O", "tags": "10011101111111000001100011010111011110101011100001010001110100000111000122221112212121111111212211222121222122221112111221121212211122112211221211111111111111111111", "positions_angstrom": [[0.664, 1.069, 14.326], [4.524, 10.298, 5.976], [1.972, 4.996, 6.522], [3.444, 10.258, 10.212], [2.305, 6.092, 10.546], [3.258, 3.974, 12.552], [3.104, 3.962, 7.092], [0.346, 5.089, 12.416], [8.449, 1.003, 11.274], [0.576, 7.958, 10.987], [0.534, 4.828, 17.739], [1.176, 7.959, 12.486], [3.853, 2.63, 13.241], [7.388, 4.854, 11.002], [4.598, 0.019, 7.614], [3.506, 0.895, 5.312], [0.924, 6.164, 6.987], [7.426, 4.479, 6.369], [9.435, 8.549, 8.686], [9.436, 4.315, 13.019], [8.503, 2.605, 11.382], [1.912, 10.171, 6.917], [0.801, 6.593, 8.556], [9.848, 1.529, 6.32], [0.819, 6.505, 13.144], [0.73, 5.189, 16.092], [3.828, 8.836, 5.752], [8.952, 8.905, 16.11], [4.62, 3.964, 6.425], [3.968, 7.063, 17.469], [4.768, 6.285, 10.097], [0.813, 6.589, 10.117], [3.237, 8.404, 8.27], [8.765, 3.722, 16.102], [7.164, 5.967, 14.321], [1.594, 4.069, 12.647], [3.217, 9.959, 11.786], [7.57, 10.186, 7.569], [6.744, 3.514, 13.186], [2.565, 8.672, 6.796], [1.975, 0.456, 12.135], [9.697, 3.078, 6.727], [7.985, 3.907, 12.144], [6.368, 7.79, 11.57], [5.934, 7.414, 10.049], [2.15, 1.126, 6.195], [9.974, 0.565, 7.633], [9.91, 5.659, 6.603], [6.497, 2.114, 6.956], [3.561, 5.235, 9.985], [7.138, 0.727, 6.385], [0.602, 0.25, 12.931], [8.919, 4.444, 7.075], [8.658, 4.427, 8.693], [4.135, 9.626, 8.898], [7.304, 5.039, 9.356], [5.461, 8.842, 9.447], [3.728, 5.716, 16.52], [6.092, 4.233, 8.571], [2.729, 8.482, 12.323], [2.488, 2.455, 7.091], [8.942, 10.105, 8.451], [6.124, 3.7, 7.028], [1.508, 7.546, 6.313], [8.492, 1.073, 5.541], [7.091, 6.639, 9.21], [8.573, 0.461, 9.824], [10.402, 5.445, 10.904], [3.309, 4.565, 8.557], [6.03, 0.002, 5.44], [0.724, 1.404, 5.463], [3.708, 3.962, 10.995], [3.756, 3.103, 21.692], [5.506, 4.22, 21.973], [0.259, 5.63, 21.491], [5.499, 5.59, 23.442], [2.167, 7.097, 19.462], [7.225, 0.652, 19.426], [7.285, 5.908, 19.366], [7.259, 1.636, 23.082], [7.256, 0.38, 21.5], [0.181, 2.226, 17.903], [2.005, 0.34, 23.454], [5.476, 3.18, 18.171], [7.253, 8.354, 21.683], [7.108, 4.609, 17.836], [1.938, 9.782, 19.762], [0.298, 7.486, 17.916], [1.924, 8.71, 17.988], [3.734, 0.677, 19.425], [0.347, 6.013, 19.387], [8.861, 3.196, 18.055], [3.744, 5.63, 21.491], [7.288, 10.189, 15.59], [9.01, 4.218, 21.976], [9.003, 5.593, 23.443], [2.037, 1.79, 19.594], [5.425, 4.43, 19.803], [9.011, 0.341, 23.452], [5.506, 0.341, 23.456], [5.504, 9.471, 21.983], [3.754, 5.892, 19.448], [3.753, 0.379, 21.499], [3.841, 9.716, 18.025], [0.258, 3.103, 21.694], [3.75, 6.882, 23.076], [2.006, 4.221, 21.979], [0.209, 0.768, 19.397], [0.258, 0.381, 21.495], [0.252, 8.355, 21.686], [5.51, 2.783, 23.502], [1.998, 8.034, 23.506], [9.041, 4.494, 19.692], [5.452, 9.143, 16.171], [5.502, 6.992, 19.556], [3.757, 1.634, 23.082], [7.133, 2.055, 17.844], [7.334, 7.235, 17.688], [9.725, 0.566, 12.202], [2.009, 2.783, 23.51], [5.504, 8.031, 23.504], [9.007, 7.005, 19.591], [5.632, 1.022, 15.138], [7.251, 6.884, 23.072], [4.016, 5.254, 13.22], [7.249, 5.629, 21.487], [5.61, 8.49, 18.087], [9.004, 9.471, 21.979], [0.258, 1.632, 23.083], [2.22, 5.911, 15.976], [9.993, 6.086, 15.665], [9.024, 8.524, 18.116], [7.26, 3.104, 21.689], [9.0, 8.033, 23.503], [5.569, 9.728, 19.835], [2.017, 4.527, 19.841], [2.002, 9.471, 21.98], [3.752, 8.354, 21.692], [2.129, 9.582, 16.129], [5.447, 1.804, 19.669], [2.003, 5.591, 23.453], [9.007, 2.784, 23.509], [9.007, 9.752, 19.818], [0.252, 6.885, 23.076], [4.026, 10.504, 16.061], [0.5, 9.158, 13.445], [3.842, 1.914, 17.636], [5.652, 5.122, 13.93], [4.975, 5.131, 15.736], [0.924, 3.702, 15.495], [10.528, 10.062, 15.645], [8.057, 5.712, 15.942], [6.347, 9.374, 12.348], [3.659, 4.583, 17.789], [9.86, 2.693, 14.774], [4.608, 10.282, 12.602], [8.909, 0.971, 15.51], [8.921, 1.768, 19.63], [1.945, 3.198, 18.166], [0.191, 9.992, 17.804], [5.524, 1.676, 13.236], [7.196, 9.343, 13.93], [7.257, 9.839, 17.878], [7.003, 0.621, 11.961]]}, "run_times": ["melt and quench of 2 cells with the learned potential PET-MAD, 64 runs (164 atoms): 4,152 to 5,146 s each on 4 vCPUs (AMD EPYC).", "r²SCAN relaxation, 127 runs (164 atoms): 97 to 1,127 s each on 16 vCPUs (AMD EPYC, Intel Xeon).", "HSE06 single point, 4 runs (164 atoms): 407 to 981 s each on 16 vCPUs (AMD EPYC, Intel Xeon)."]}